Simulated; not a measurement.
{"material": "amorphous Si₇₀Ca₂₄Ba₆ oxynitride with 68% N", "nominal_atomic_percent": {"Ba": 2.64, "Ca": 10.58, "N": 38.03, "O": 17.89, "Si": 30.86}, "how_its_cells_were_made": "The learned potential PET-MAD-S 1.6 cooled 6 melts of about 100 atoms (starting temperature 3600 to 4100 K) at 80 to 90 K/ps, with its pressure corrected to DFT's, to 45% of their starting temperature, and then to 300 K in a few ps. VASP, in r²SCAN+rVV10 without spin, then relaxed each glass's atoms and volume at 0 K. Springs kept the hot anions from pairing. So fast a quench leaves more disorder than a real glass has, and the composition may really crystallise or unmix.", "cell": "Number 3 of 6. One cell's values scatter about the glass's.", "atoms_in_the_cell": {"Ba": 3, "Ca": 10, "N": 38, "O": 18, "Si": 31}, "structure": {"method": "A learned potential's quench, last relaxed in r²SCAN+rVV10 by our DFT code.", "cubic_cell_side_angstrom": 10.971, "positions_angstrom": {"Ba": [[4.4, 1.31, 7.27], [10.72, 5.59, 10.07], [5.01, 1.42, 3.37]], "Ca": [[1.39, 10.29, 3.75], [2.0, 9.2, 0.18], [4.35, 4.69, 5.44], [9.92, 0.81, 6.07], [7.15, 9.78, 8.02], [5.3, 8.53, 3.81], [9.75, 10.24, 10.89], [2.44, 2.15, 0.48], [5.9, 4.69, 9.54], [7.52, 3.0, 5.15]], "N": [[4.86, 9.28, 6.5], [6.69, 7.02, 2.53], [2.27, 8.19, 5.35], [7.33, 2.68, 10.07], [8.77, 7.3, 5.19], [9.18, 3.42, 1.28], [5.61, 0.26, 9.39], [0.15, 2.81, 2.66], [1.17, 7.36, 7.99], [2.33, 5.84, 3.2], [9.21, 8.27, 1.49], [6.53, 4.53, 0.95], [0.48, 9.61, 9.29], [0.52, 6.35, 5.38], [9.21, 7.89, 8.9], [0.16, 1.55, 0.01], [9.96, 3.12, 9.01], [8.34, 0.46, 9.32], [3.07, 4.39, 0.93], [6.65, 8.89, 0.46], [10.14, 4.8, 6.64], [2.21, 4.94, 7.19], [7.07, 9.9, 2.75], [9.76, 9.7, 3.92], [4.43, 10.54, 1.03], [0.65, 7.7, 3.03], [3.05, 5.61, 9.47], [6.9, 7.41, 7.29], [2.88, 2.94, 3.32], [1.86, 6.93, 0.52], [2.82, 0.05, 9.7], [5.57, 6.8, 5.27], [8.27, 2.59, 7.26], [9.31, 0.58, 1.87], [8.19, 5.21, 8.65], [1.79, 3.11, 9.42], [4.74, 6.6, 0.62], [10.66, 8.89, 6.56]], "O": [[10.93, 5.42, 1.71], [9.57, 4.81, 3.86], [4.44, 8.78, 9.91], [2.31, 10.28, 7.07], [0.5, 9.82, 1.69], [1.09, 3.71, 5.11], [7.82, 5.17, 5.63], [3.51, 10.43, 4.57], [5.38, 2.79, 5.37], [6.77, 0.77, 0.83], [4.82, 4.94, 2.96], [8.33, 9.96, 6.18], [4.0, 6.91, 7.45], [0.95, 1.21, 4.66], [0.64, 1.04, 8.2], [4.33, 3.6, 8.26], [6.58, 6.97, 9.72], [8.21, 1.07, 4.33]], "Si": [[3.18, 5.89, 0.18], [6.12, 10.29, 1.29], [1.21, 6.47, 1.96], [6.91, 0.97, 10.17], [5.56, 7.83, 10.68], [2.59, 6.43, 8.08], [0.92, 7.77, 6.36], [1.32, 2.6, 3.93], [0.82, 4.82, 6.21], [1.6, 10.69, 8.59], [9.07, 4.07, 7.76], [10.4, 8.83, 2.49], [8.56, 10.92, 3.21], [7.58, 8.27, 1.84], [9.48, 5.71, 5.26], [10.22, 1.88, 1.41], [3.25, 4.44, 2.58], [7.7, 3.54, 0.52], [7.87, 6.86, 8.63], [0.39, 2.21, 9.43], [3.3, 9.55, 5.94], [9.3, 8.93, 5.44], [5.79, 5.79, 1.83], [8.56, 2.07, 8.87], [4.34, 10.48, 10.23], [10.16, 4.2, 2.47], [10.65, 8.51, 8.33], [2.84, 4.08, 8.64], [1.63, 7.0, 4.21], [5.25, 7.66, 6.73], [7.21, 6.7, 5.71]]}}, "density": {"method": "The volume that VASP's r²SCAN+rVV10 gave after the learned potential's quench.", "known_error": "It was 4% from the measured density (root mean square) in 45 oxide glasses and dense films.", "g_per_cm3": 3.15}, "thermal_conductivity": {"method": "Calculated by the harmonic theory of Allen and Feldman, in r²SCAN+rVV10 without spin, by our plane-wave PAW DFT code. That relaxed the cell's atoms again at its volume, to 0.003 eV/Å, and found its force constants by perturbation theory, at 500 eV and Γ. They were interpolated to 4×4×4 wavevectors, with the long-ranged forces of the Born charges. A mode's diffusivity sums its couplings to the others by the heat flux, and we gave that sum's delta function a Gaussian's standard deviation of 1.5 meV, which is four spacings of the lower half of the modes. The modes have Bose–Einstein statistics, and the structure is frozen at every temperature. Anharmonicity, the long free paths of sound waves, any electrons' heat and a film's interfaces are left out.", "known_error": "It usually reads low, and it failed its check on films. For about 55 bulk oxide glasses at room temperature, it gave a median 0.8 of the measured value, and 0.65 to 1.1 for eight in ten. About a quarter of those were measured as diffusivities, which we multiplied by our own heat capacities. For 19 oxide and nitride films the median was 0.8 too, but that range was 0.5 to 1.6, and it predicted the changes between one laboratory's films no better than assuming none. In–Zn and In–Ga–Zn oxides read 0.45 to 0.75, and no oxide of Hf or Zr could be checked. Other temperatures are nearly unchecked, and the cold values can be much lower still, as Si₃N₄'s was at 100 K.", "at_300_k_w_per_m_k": 0.981, "along_x_y_and_z_at_300_k_w_per_m_k": [1.08, 0.942, 0.918], "by_temperature_w_per_m_k": {"100 K": 0.43, "150 K": 0.64, "200 K": 0.791, "250 K": 0.9, "300 K": 0.981, "400 K": 1.09, "500 K": 1.15, "600 K": 1.19}}, "dielectric_response": {"method": "Perturbation theory in r²SCAN+rVV10 by our DFT code, on a shifted 2×2×2 mesh, with the ions' part from the harmonic modes at Γ. One soft mode can dominate that part in a cell.", "known_error": "These weren't themselves checked against measurements. In 356 oxide cells both constants were a median 2% above those of a method in VASP, whose static constant erred by about 25% against measured oxides. That one was 1.6 to 1.8 times too high for five of nine films with much La or Zr, and only 0.4 to 0.6 of the four highest measured constants, those of Nb₂O₅, SrTa₂O₆, LaLuO₃ and a bismuth borate.", "electronic_dielectric_constant": 3.6, "static_dielectric_constant": 11.2, "mean_born_charges_e": {"Ba": 2.73, "Ca": 2.4, "N": -2.38, "O": -2.1, "Si": 3.1}}, "run_times": ["r²SCAN+rVV10 relaxation, perturbation theory with a field and Allen–Feldman sums in our DFT code (100 atoms): 426 s on 16 vCPUs (AMD EPYC)."]}